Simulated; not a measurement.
{"formula": "Li2GeO3", "space_group": "Cmc2_1", "property": "effective masses", "method": {"name": "r²SCAN without spin–orbit coupling or phonons, as the bare bands' conductivity masses, averaged over each edge's carriers at 300 K", "program": "The DFT code and BoltzTraP2 26.3.1", "known_error": "We have no test on bands as narrow as its holes', whose masses depend strongly on the functional, and whose real carriers often hop as small polarons, while in our tests the electrons' masses of 12 semiconductors were 8% off HSE06's."}, "notes": ["A carrier's mass is the harmonic mean over directions.", "The distance to the next band is the least at one k-point, among the states within 0.1 eV of the edge.", "Coordinates of k are in the reciprocal axes of the conventional cell.", "The remaining notes are on the crystal's structure and ground state.", "The gap in r²SCAN is typically 20 to 30% too narrow, by our tests."], "caution": "The crystal's structure or ground state is in some doubt; see the notes after the results.", "structure": {"cell": {"a": 9.583, "b": 5.449, "c": 4.852}, "sites": [["Li", "8b", 0.1755, 0.158, 0], ["Ge", "4a", 0, 0.3209, 0.4912], ["O", "4a", 0, 0.3655, 0.8621], ["O", "8b", 0.1532, 0.1813, 0.3974]], "relaxed_in": "r²SCAN", "starting_structure": "a measured one from the Crystallography Open Database"}, "values": {"electron_mass_mₑ": 0.54, "electron_masses_by_direction_mₑ": {"along c": 0.48, "along b": 0.57, "along a": 0.59}, "electron_density_of_states_mass_mₑ": 0.54, "effective_density_of_conduction_states_at_300_K_per_cm3": 9.9e+18, "conduction_bottom_at": "Γ", "distance_to_the_next_conduction_band_eV": 3.29, "hole_mass_mₑ": 3.8, "hole_masses_by_direction_mₑ": {"along a": 2.9, "along c": 3.2, "along b": 8.1}, "hole_density_of_states_mass_mₑ": 7.6, "effective_density_of_valence_states_at_300_K_per_cm3": 5.2e+20, "valence_top_at": "zone-boundary point k = (0, 0, 0.5)", "distance_to_the_next_valence_band_eV": 0.0}, "ground_state": {"method": "r²SCAN", "program": "dft", "energy_above_hull_meV_per_atom": 5, "magnetic_order": "none"}, "notes_on_the_results": {"notes": ["Two bands meet at the valence top.", "The remaining notes are on the crystal's structure and ground state.", "The crystal lies 5 meV per atom above another structure of this formula, one built by analogy with a form of Li₂SnO₃, in space group C2/c."]}, "run_times": {"this_property": ["r²SCAN single point with band energies, 2 runs (12 atoms, 96 k-points): 7 s (bands at 1 k-point) and 24 s (bands at 84 k-points) on 4 vCPUs (AMD EPYC).", "r²SCAN single point with band energies, 4 runs (12 atoms, 96 k-points): from 6 s to 18 s (both of those: bands at 320 k-points) on 16 vCPUs (AMD EPYC), summing to 44 s.", "BoltzTraP2, band interpolation and Boltzmann transport (12 atoms, 5 bands, 525 irreducible k-points): 9 s on 4 vCPUs (AMD EPYC).", "Together these used 14 vCPU-minutes."]}}